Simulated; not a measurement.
{"formula": "Ba2AgZn4In3", "space_group": "P-4m2", "property": "orbital make-up of the electronic states", "method": {"name": "r²SCAN, with Löwdin's projections of the states", "program": "our DFT code", "known_error": "In our tests on 61 crystals, our DFT code and VASP agreed within 0.05 eV on a centre and 1 point on a share nine times in ten, but another choice of orbitals often changes a share by 10 to 60% of itself, and typically moves a centre by 0.1 eV, or by 0.3 for an early metal's d and 0.7 for a metal's p."}, "notes": ["Our DFT code projects the states on free atoms' orbitals, made orthogonal by Löwdin's method, and our own script averages over energy, so counts and shares are approximate.", "A shell's centre is the mean energy of the middle 80% of its filled states, over all its element's atoms, and its marks are the means around their 10% and 90% points. Its count includes its share of the bonds, so a formally empty shell has one too.", "In our tests against measurement (in arXiv:1505.05245 and arXiv:2007.11150), r²SCAN put the d states of Zn and Cd 1.6 to 3.2 eV too high.", "Energies are from the Fermi level, and states are counted down to −12 eV, or −17 for Ba 5p, Zn 3d, In 5s and In 5p. A shell may have gaps between its marks, so its centre is a mean and needn't be a level. Weight in a distant band can pull a mark far out, and the centre too.", "Densities of states are of both spins, and are converged to about 5%, except beside narrow peaks and in dips. Those at the Fermi level are averaged over about 0.1 eV, so beside a steep edge they take in its tail.", "The rest of the states lies in shells that aren't named, such as most elements' outer s, or in no orbital, as between the atoms. Most metals' empty p shells aren't projected on, so their neighbours' counts and shares take in part of that weight.", "The empty d shell of Ba is projected on for the shares, and not for the counts.", "The d shell of Ba is wide enough to take in part of the neighbours' states, so its weight at the Fermi level can be too high.", "These states are calculated without spin–orbit coupling, which would split Ba 5p and In 5p."], "values": {"filled_shells": {"Ba 5p": {"electrons_per_atom": 6.0, "centre_eV": -13.67, "lower_mark_eV": -13.8, "upper_mark_eV": -13.3}, "Ag 4d": {"electrons_per_atom": 9.9, "centre_eV": -4.91, "lower_mark_eV": -5.6, "upper_mark_eV": -4.2}, "Zn 3d": {"electrons_per_atom": 10.0, "centre_eV": -7.36, "lower_mark_eV": -7.6, "upper_mark_eV": -7.2}, "In 5s": {"electrons_per_atom": 1.6, "centre_eV": -5.43, "lower_mark_eV": -7.8, "upper_mark_eV": -2.1}, "In 5p": {"electrons_per_atom": 3.3, "centre_eV": -1.98, "lower_mark_eV": -6.0, "upper_mark_eV": -0.3}}, "states_at_the_fermi_level_per_eV_per_atom": 0.39, "mean_states_per_eV_per_atom_in_ranges_from_the_fermi_level": {"−1.5 to 0 eV": 0.49, "−0.3 to 0 eV": 0.47, "0 to 0.3 eV": 0.38, "0 to 1.5 eV": 0.37}, "shares_at_the_fermi_level_percent": {"In 5p": 45, "Ba 5d": 31, "In 5s": 3, "Ag 4d": 1, "Zn 3d": 1, "the rest": 19}, "states_at_the_fermi_level_per_eV_per_atom_of_its_element": {"Ba 5d": 0.6, "Ag 4d": 0.035, "Zn 3d": 0.008, "In 5s": 0.034, "In 5p": 0.59}}, "structure": {"cell": {"a": 4.772, "c": 10.982}, "sites": [["Ba", "2g", 0, 0.5, 0.2523], ["Ag", "1a", 0, 0, 0], ["Zn", "1c", 0.5, 0.5, 0.5], ["Zn", "1d", 0, 0, 0.5], ["Zn", "2g", 0, 0.5, 0.8788], ["In", "1b", 0.5, 0.5, 0], ["In", "2g", 0, 0.5, 0.6285]], "relaxed_in": "r²SCAN", "starting_structure": "a calculated one from the Alexandria database"}, "ground_state": {"method": "r²SCAN", "program": "our DFT code", "energy_above_hull_meV_per_atom": 69, "magnetic_order": "none"}, "notes_on_the_results": {"notes": ["Within 1.5 eV of the Fermi level the density of states, per eV and atom and averaged over about 0.1 eV, is highest (0.72) at −0.70 eV. It stays above half of that from −1.48 to +0.78 eV. Within 1.5 eV of the Fermi level it is lowest (0.24) at +1.35 eV."]}, "run_times": {"this_property": ["Our DFT code, r²SCAN single point with density of states, 2 runs (10 atoms, 256 k-points, 1,176-point k-mesh for the density of states): 30 to 34 s each on 16 vCPUs (AMD EPYC).", "Of these, the runs added for the analysis of the shells (methods run: r²SCAN) used 9.1 vCPU-minutes.", "Of these, the runs added for the analysis of the Fermi level (methods run: r²SCAN) used 8.0 vCPU-minutes.", "A calculation may also rest on runs that weren't added for it."]}}